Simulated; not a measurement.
{"formula": "BiSbO3", "space_group": "R-3", "property": "effective masses", "method": {"name": "r²SCAN+rVV10 without spin–orbit coupling or phonons, as the bare bands' conductivity masses, averaged over each edge's carriers at 300 K", "program": "The DFT code and BoltzTraP2 26.3.1", "known_error": "Without spin–orbit coupling, masses in compounds of Tl, Pb, Bi, Po or At can be far off, and in our tests on two lead chalcogenides were about four times the measured ones or more."}, "notes": ["A carrier's mass is the harmonic mean over directions.", "The distance to the next band is the least at one k-point, among the states within 0.1 eV of the edge.", "Spin–orbit coupling on its heavy atoms can change the masses markedly.", "Coordinates of k are in the reciprocal axes of the conventional cell.", "The remaining notes are on the crystal's structure and ground state.", "Without spin–orbit coupling, a wide gap in r²SCAN+rVV10 of an oxide of Bi is typically within about 10% of the measured edge of absorption.", "With spin–orbit coupling a gap in r²SCAN+rVV10 is usually too narrow, so it needn't be nearer the real one than the gap without."], "caution": "The crystal's structure or ground state is in some doubt; see the notes after the results.", "structure": {"cell": {"a": 6.346, "c": 13.432}, "sites": [["Bi", "6c", 0, 0, 0.1302], ["Sb", "6c", 0, 0, 0.3578], ["O", "18f", 0.0214, 0.2517, 0.7442]], "relaxed_in": "r²SCAN+rVV10", "starting_structure": "a calculated one from the Materials Project"}, "values": {"electron_mass_mₑ": 0.99, "electron_masses_by_direction_mₑ": {"in the ab plane": 1.2, "along c": 0.69}, "electron_density_of_states_mass_mₑ": 1.9, "effective_density_of_conduction_states_at_300_K_per_cm3": 6.8e+19, "conduction_bottom_at": "zone-boundary point k = (0, 0, 1.5)", "distance_to_the_next_conduction_band_eV": 0.25, "hole_mass_mₑ": 1.3, "hole_masses_by_direction_mₑ": {"in the ab plane": 1.0, "along c": 2.4}, "hole_density_of_states_mass_mₑ": 1.3, "effective_density_of_valence_states_at_300_K_per_cm3": 3.9e+19, "valence_top_at": "Γ", "distance_to_the_next_valence_band_eV": 0.54}, "ground_state": {"method": "r²SCAN+rVV10", "program": "dft", "energy_above_hull_meV_per_atom": 137, "magnetic_order": "none"}, "notes_on_the_results": {"notes": ["The remaining notes are on the crystal's structure and ground state.", "Another structure of this formula, one built by analogy with a form of SbAsO₃, in space group Pnnm, lies 47 meV per atom below the crystal."]}, "run_times": {"this_property": ["r²SCAN+rVV10 single point with band energies, 2 runs (10 atoms, 4×4×4 k-mesh): 10 s (bands at 27 k-points) and 15 s (bands at 60 k-points) on 4 vCPUs (Intel Xeon).", "r²SCAN+rVV10 single point with band energies, 4 runs (10 atoms, 4×4×4 k-mesh): from 8 s to 25 s (both of those: bands at 320 k-points) on 16 vCPUs (Intel Xeon), summing to 63 s.", "BoltzTraP2, band interpolation and Boltzmann transport (10 atoms, 3 bands, 606 irreducible k-points): 29 s on 4 vCPUs (Intel Xeon).", "Together these used 20 vCPU-minutes."]}}